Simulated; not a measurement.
{"molecule": "GeH2I", "what": "The cross section and rate for the ionisation of iodogermyl radical by electrons, with its polarisability, in the gas", "formula": "H2GeI", "about": "Each species is calculated as one molecule in vacuum, in its lowest form found. Molecules are chosen to fill series, and some have never been made.", "series": ["The ions of MH2I, in the gas", "The ions of GeIX2, in the gas", "The ions of GeH2X, in the gas", "The ions of GeHₙI, in the gas", "The ions of GeH₃₋ₙIₙ, in the gas", "The ions of GeH2Iₙ, in the gas"], "method": {"structure": "The lowest form found of the neutral, a doublet, from starts that the learned potential OrbMol-v2 proposed. It was relaxed in ωB97X-D3(BJ), in PySCF.", "cross_section": "The binary-encounter-Bethe (BEB) model of Kim and Rudd (Phys. Rev. A 50, 3954), a formula with no fitted constant, on the binding and kinetic energies of Hartree–Fock orbitals from PySCF 2.15.1. Those are in def2-TZVP. The level with the largest share (89%) of the orbital that ωB97X-D3(BJ)'s ion lacks is moved to ωB97M-V's vertical ionisation energy, as is any that lies above that, and the others keep Hartree–Fock's energies, which are often too deep. The rates depend strongly on those levels, so they're rougher than the peak. It's the total over all the ions that a collision gives, but leaves out excitation followed by autoionisation. Orbitals of like energies are listed together. Atoms beyond Ne have that basis uncontracted, and SBKJC core potentials, after Huo and Kim (Chem. Phys. Lett. 319, 576). Ionisation from those cores is left out.", "on_G₀W₀'s_levels": "The same sum, on ωB97X-D3(BJ)'s orbitals in that basis, with their binding energies from PySCF's G₀W₀ (density-fitted, by analytic continuation), and with no level moved. Each estimates a band of the photoelectron spectrum, without spin–orbit coupling, though beyond about 20 eV a real band often breaks up into satellites. Levels that DFT puts deeper than 40 eV only keep DFT's energies, and are marked so. A level's make-up is Löwdin's, in the free atoms' orbitals. Each spin has levels of its own, which only roughly stand for the ion's multiplets.", "dipole_and_polarisability": "ωB97M-V without its VV10 term, in PySCF, with all electrons in x2c-TZVPPall and diffuse functions. The polarisability is the electronic part alone, from the dipole in small static fields."}, "checks_against_measurements": ["On 13 measured peak cross sections of main-group molecules (etchants, CO2 and halides of Si, Ga, Ge and Sn), BEB on Hartree–Fock's levels is off by a mean of 1.54 Å² (20.6%), and it misses the limits that were set beforehand (20% in values, 50% in their differences, and 85% of those with the right sign). Its mean signed error is -9.8%, and its largest is 3.71 Å². Its differences between related molecules are 38% off, and 10 of the 11 that are clearly not zero have the right sign. On those 13, BEB on G₀W₀'s levels is off by 22.7%, and misses the limits too. On 7 more (alcohols, oxides of nitrogen and C2H2), which are too few to judge, the two are off by 12.5% and 20.6%, or 16.1% and 19.5% with a rough value for SiMe4.", "The rates, and the cross sections away from the peak, aren't checked.", "On 240 measured photoelectron bands up to 20 eV, of 50 small closed-shell molecules with no metal (matched in order), G₀W₀ is off by a mean of 0.24 eV (1.6%) and at most 1.0 eV, which passes the limit of 3% that was set beforehand. On 58 measured first bands of closed shells, many with heavy atoms, G₀W₀ is off by a mean of 0.15 eV (1.3%) and at most 0.5 eV, which passes the limit of 3% that was set beforehand. Radicals' aren't checked.", "On 16 measured polarisabilities (of hydrides, halides, three metallocenes and OsO4), ωB97M-V is off by a mean of 0.31 Å³ (3.6%), which passes the limit of 6% that was set beforehand, as do its trends. It had no case like this one, so this counts as unchecked."], "vertical_ionisation_energy_eV": {"ωB97M-V": 8.48, "PBE0-D3(BJ)": 8.45, "r²SCAN-D4": 8.5, "B2GP-PLYP-D3(BJ)": 8.38, "CCSD(T)": 8.38}, "Hartree–Fock_orbitals_[binding_eV,kinetic_eV,electrons]": [[9.0, 13.6, 1, "moved to the ionisation energy"], [10.2, 13.0, 3], [11.0, 12.0, 1], [11.9, 13.5, 1], [12.5, 13.1, 1], [13.4, 13.1, 1], [13.8, 13.3, 1], [18.7, 10.1, 1], [19.9, 9.9, 1], [24.6, 9.4, 2]], "BEB_cross_section_Å²": {"10 eV": 0.239, "12 eV": 1.16, "15 eV": 3.02, "20 eV": 5.54, "30 eV": 8.38, "50 eV": 9.83, "70 eV": 9.6, "100 eV": 8.7, "200 eV": 6.24, "500 eV": 3.39, "1000 eV": 1.99}, "its_peak": {"eV": 54, "Å²": 9.84}, "BEB_rate_coefficient_for_Maxwellian_electrons_m³_per_s": {"kT = 2 eV": {"value": 5.7e-16, "with_the_methods'_highest_and_lowest_ionisation_energies": [5.7e-16, 5.9e-16]}, "kT = 3 eV": {"value": 3.9e-15, "with_the_methods'_highest_and_lowest_ionisation_energies": [3.9e-15, 4e-15]}, "kT = 5 eV": {"value": 2.1e-14, "with_the_methods'_highest_and_lowest_ionisation_energies": [2.1e-14, 2.1e-14]}, "kT = 10 eV": {"value": 9e-14, "with_the_methods'_highest_and_lowest_ionisation_energies": [8.9e-14, 9e-14]}}, "on_G₀W₀'s_levels": {"G₀W₀_levels_[binding_eV,kinetic_eV,electrons,make-up]": [[8.6, 13.6, 1, "50% Ge 4p, 31% I 5p"], [10.0, 13.2, 3, "92% I 5p"], [10.6, 12.2, 1, "77% I 5p, 20% Ge 4p"], [11.6, 13.6, 1, "57% I 5p, 25% Ge 4p"], [12.0, 13.4, 1, "53% I 5p, 27% Ge 4p"], [12.8, 13.1, 1, "50% H 1s, 41% Ge 4p"], [13.2, 13.4, 1, "52% H 1s, 40% Ge 4p"], [17.4, 10.1, 1, "47% Ge 4s, 31% H 1s"], [18.1, 10.0, 1, "50% Ge 4s, 28% H 1s"], [21.5, 9.5, 2, "80% I 5s"]], "BEB_cross_section_Å²": {"10 eV": 0.217, "12 eV": 1.27, "15 eV": 3.3, "20 eV": 5.98, "30 eV": 9.02, "50 eV": 10.5, "70 eV": 10.2, "100 eV": 9.19, "200 eV": 6.56, "500 eV": 3.55, "1000 eV": 2.08}, "its_peak": {"eV": 52, "Å²": 10.5}, "BEB_rate_coefficient_for_Maxwellian_electrons_m³_per_s": {"kT = 2 eV": 6.2e-16, "kT = 3 eV": 4.2e-15, "kT = 5 eV": 2.3e-14, "kT = 10 eV": 9.6e-14}, "agreement": "Its first level, at 8.64 eV, is 1% above ωB97M-V's vertical ionisation energy without its spin–orbit shift. Its peak is 6% above that on Hartree–Fock's levels, and its rate at kT = 3 eV is 8% above theirs."}, "in_ωB97M-V": {"dipole_moment_D": 1.39, "mean_polarisability_Å³": 10.6}, "atoms_in_ωB97X-D3(BJ)_Å": "Ge 0.000 0.000 0.000; H 1.126 -0.838 -0.636; H 0.421 1.476 0.140; I -0.446 -0.889 2.275", "run_times": ["ωB97X-D3(BJ) relaxations of a neutral species, with its vibrations, and its single points in four functionals and with spin–orbit coupling, and its ions at that structure, its Hartree–Fock orbitals and its dipole in small fields, in PySCF (4 atoms): 138 s on 4 vCPUs (Intel Xeon).", "ωB97X-D3(BJ) single points of a neutral and its cation, with the neutral's Hartree–Fock orbitals and G0W0 levels, in PySCF (4 atoms): 41 s on 4 vCPUs (Intel Xeon)."]}